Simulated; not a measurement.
{"formula": "ThZrGe2O8", "space_group": "I-4m2", "property": "Bader charges", "method": {"name": "r²SCAN, with Bader's analysis of the density", "program": "our DFT code", "known_error": "In our tests on over 100 crystals, our DFT code's and VASP's mean charges of an element differed by 0.01 e in the median, and by about 0.3 e at most, in perchlorates, where our DFT code's match a calculation with all the electrons."}, "notes": ["A Bader charge is not an oxidation state: in a salt it's usually smaller, and in an alloy it also counts how the atoms share the space.", "Our own script averages the atoms' charges, and gives any maximum of the density on a bond between two like atoms of a non-metal or metalloid to those atoms.", "The values leave out spin–orbit coupling.", "The remaining notes are on the crystal's structure and ground state.", "The gap in r²SCAN is typically 20 to 30% too narrow, by our tests.", "With spin–orbit coupling a gap in r²SCAN is usually too narrow, so it needn't be nearer the real one than the gap without."], "structure": {"cell": {"a": 7.009, "c": 6.386}, "sites": [["Th", "2a", 0, 0, 0], ["Zr", "2c", 0, 0.5, 0.25], ["Ge", "2b", 0, 0, 0.5], ["Ge", "2d", 0, 0.5, 0.75], ["O", "8i", 0.1937, 0, 0.6759], ["O", "8i", 0.3246, 0, 0.0561]], "relaxed_in": "r²SCAN", "starting_structure": "a calculated one from the Alexandria database"}, "values": {"mean_charges_e": {"Th": 2.88, "Zr": 2.77, "Ge": 2.46, "O": -1.32}, "mean_basin_volumes_Å3": {"Th": 16.2, "Zr": 10.2, "Ge": 8.1, "O": 14.3}}, "ground_state": {"method": "r²SCAN", "program": "our DFT code", "energy_above_hull_meV_per_atom": 58, "magnetic_order": "none"}, "run_times": {"this_property": ["Our DFT code, r²SCAN single point with Bader charges (12 atoms, 256 k-points): 8 s on 4 vCPUs (AMD EPYC)."]}}